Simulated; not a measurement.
{"formula": "MgCuZn4", "space_group": "Pmma", "property": "optical response and colour of a metal", "method": {"name": "r²SCAN", "program": "dft", "known_error": "In our tests on 21 metals, its reflectance near 633 nm missed the measured one by 4 percentage points in the median, but by 19 to 28 in copper, TiN and AuAl₂, and in an earlier test by 38 in VN."}, "notes": ["The spectrum is that of independent particles, without local fields or spin–orbit coupling. The free electrons' damping isn't calculated, but taken as 0.1 eV. The transitions between bands are smeared by 0.1 eV, and their lifetimes, which would smooth peaks and dips, are left out.", "A reflectance is a flat surface's at normal incidence, and the colour is that of its mirror reflection in daylight. They and ε are means over polarisations. The film is free-standing and has that mean ε, and the sunlight is AM1.5G. The sphere is far smaller than the wavelength, and a value for a range is a mean over photon energy. The dip is the lowest clear local minimum from 390 to 750 nm, and its place is only rough.", "The lowest plasmon is taken as the first energy at which ε₁ rises through zero with an ε₂ under 2, or under 5 if that zero is sharp. The strongest peak of energy loss can lie far higher. Over 8 eV ε₁ often grazes zero, so the plasmon can be many eV wide, and another zero could have counted. Its energy hasn't been tested against measurement."], "structure": {"cell": {"a": 8.367, "b": 2.911, "c": 7.208}, "sites": [["Mg", "2e", 0.25, 0, 0.4497], ["Cu", "2e", 0.25, 0, 0.8179], ["Zn", "2a", 0, 0, 0], ["Zn", "2f", 0.25, 0.5, 0.1134], ["Zn", "4j", 0.0269, 0.5, 0.6825]], "relaxed_in": "r²SCAN", "starting_structure": "a calculated one from the Alexandria database"}, "values": {"unscreened_plasma_energy_of_free_electrons_eV": 7.23, "least_unscreened_plasma_energy_over_polarisations_eV": 6.97, "polarisation_of_plasmon_and_onset": "none, as they are those of the mean ε", "lowest_plasmon_eV": 12.28, "interband_onset_eV": null, "reflectance_percent": {"450 nm": 76, "550 nm": 72, "633 nm": 70, "650 nm": 69}, "permittivity_at_633_nm": {"ε1": -14, "ε2": 30}, "dip_in_reflectance": {"wavelength_nm": 700, "reflectance_percent": 68}, "interband_ε2": {"0.5 eV": 135, "0.75 eV": 61, "1 eV": 36, "1.25 eV": 23, "1.5 eV": 20, "2 eV": 29, "3 eV": 12, "5 eV": 2.9}, "plasmonic_quality_−ε1/ε2_at_633_nm": 0.46, "colour_CIELAB": {"L*": 88, "a*": -1, "b*": -3, "C*": 3}, "sunlight_absorbed_by_an_opaque_piece_percent": 22, "daylight_through_a_10_nm_film_percent": 13, "width_of_hyperbolic_range_eV": 0.0, "absorption_of_a_small_sphere_in_water_um2_per_um3": {"400 to 700 nm": 8.8, "700 to 1350 nm": 3.0}, "mean_interband_ε2_from_800_to_2500_nm": 46}, "ground_state": {"method": "r²SCAN", "program": "dft", "energy_above_hull_meV_per_atom": 68, "magnetic_order": "none"}, "notes_on_the_results": {"notes": ["The free electrons' plasma energy is 7.23 eV (7.3 along a, 7.4 along b and 7.0 along c). With the transitions between bands, the lowest plasmon lies at 12.28 eV, where the mean ε₁ rises through zero and ε₂, with the free electrons' part, is 0.78.", "Up to 8 eV, the mean ε₂ of the transitions between bands has a local peak of 29 at 2.0 eV. It is already over 1 at 0.3 eV, the lowest energy that is looked at, so no onset is given. A clear window, in which it stays under 1 just above the plasmon, is looked for only where the plasmon lies under 5 eV.", "At 633 nm, by axis, ε is −7.7 + 28i along a, −20 + 21i along b and −13 + 41i along c. Depending on the polarisation, it reflects 64% along a, 75% along b and 70% along c, a contrast of 11 points.", "The absorption of a small sphere of it in water has no strong, clear peak between 0.5 and 5 eV, but rises to 103 μm² per μm³ by 5 eV. The sphere's plasmon needs ε₁ near −3.5 and a small ε₂."]}, "run_times": {"this_property": ["r²SCAN single point with independent-particle optics (12 atoms, 360 k-points, 180-point k-mesh for the optics, 133 bands, k·p interpolation between the k-points): 2.0 min on 4 vCPUs (AMD EPYC)."]}}